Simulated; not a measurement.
{"formula": "UO2(SeO3)", "space_group": "P2_1/m", "property": "surface energy and band edges", "of": {"face": "(1 0 -1)", "termination": "Se (out of O2Se), with 2 O at 0.27 Å, 2 O (out of O2Se) at 1.51 Å and O at 1.64 Å beneath it as cut"}, "method": {"name": "r²SCAN+rVV10 on a slab, with HSE06 for the band edges that are marked so", "program": "dft", "known_error": "In our tests on ten faces, ionisation energies were on average 0.4 eV off in HSE06 and 0.8 in r²SCAN, and up to 1.1 and 1.7 too low (MgO), and seven faces' affinities 0.3 and 0.4 eV off on average, and up to 0.9 and 1.2; the surface energy is untested."}, "notes": ["Layers, chains or molecules can stay where the learned potential left them, with forces under the limit, so the outer atoms' moves are unsure.", "The cut isn't flat, but goes round some atoms.", "The cut breaks 6.5 U–O (2.40 Å) bonds per nm², for the two new faces together.", "The slab is bare and stoichiometric. A learned potential (PET-OMat) chose its cut and starting positions, from which r²SCAN+rVV10 relaxed it, with its middle held. A reconstruction may have been missed.", "The remaining notes are on the crystal's structure and ground state.", "Where empty 5f levels set the gap, that in r²SCAN+rVV10 can be far narrower than a hybrid functional's, and we haven't tested it against measurement.", "With spin–orbit coupling a gap in r²SCAN+rVV10 is usually too narrow, so it needn't be nearer the real one than the gap without."], "caution": "Some of these results are doubtful; see the notes after them.", "values": {"surface_energy_J_per_m2": null, "ionisation_energy_eV": 7.28, "electron_affinity_eV": 4.88, "ionisation_energy_hse06_eV": 8.08, "electron_affinity_hse06_eV": 3.94, "gap_at_face_eV": 2.4, "tensile_surface_stress_averaged_over_directions_N_per_m": 0.4, "outer_atoms_move_out_from_slab_middle_A": {"Se": -0.16}}, "structure": {"cell": {"a": 4.231, "b": 9.284, "c": 5.282, "beta": 93.17}, "sites": [["U", "2a", 0, 0, 0], ["Se", "2e", 0.3944, 0.25, 0.6739], ["O", "2e", 0.0191, 0.25, 0.782], ["O", "4f", 0.0159, 0.0961, 0.29], ["O", "4f", 0.4991, 0.6041, 0.1406]], "relaxed_in": "r²SCAN+rVV10", "starting_structure": "a measured one from the Crystallography Open Database", "slab": {"atoms": 84, "thickness_A": 20.3, "surface_cell": {"a": 6.58, "b": 9.28, "gamma": 90.0}}}, "ground_state": {"method": "r²SCAN+rVV10", "program": "dft", "energy_above_hull_meV_per_atom": 0, "magnetic_order": "none"}, "notes_on_the_results": {"notes": ["Relaxed in a learned potential, the crystal would itself distort in this face's cell. That may have lowered the surface energy by up to 0.15 J/m², so it isn't given as a value. The slab's free planes may have distorted too, so its other values are less sure.", "The band edges in HSE06 rest on its gap for the crystal, of 4.13 eV. Spin–orbit coupling, which is left out, may narrow this gap, as it does those of UO₃'s forms by 0.4 to 1.0 eV (Wei et al., 2025). Without it, HSE06's gaps for four of those are 0.3 to 1.3 eV wider than the measured ones. A uranyl group also absorbs light from about 2.5 eV (Skrodzki et al., 2018, Sci. Rep. 8, 11629), by an excitation within the group, which a band gap leaves out.", "The values leave out spin–orbit coupling, which takes the crystal's gap from 2.40 to 2.04 eV, and can move both band edges.", "Another cut of this face, which the learned potential puts about as low or lower, wasn't calculated to the end or failed a check."]}, "run_times": {"this_property": ["The learned potential PET-OMat, first guess at the structure, which DFT may not use (14 atoms): 13 s on 4 vCPUs (Intel Xeon).", "The learned potential PET-OMat, screening and relaxations of candidate slabs, 3 runs (at most 128 atoms): from 2.2 min (1 face) to 9.1 min (13 faces) on 16 vCPUs (AMD EPYC), summing to 16 min.", "r²SCAN+rVV10 relaxation in a fixed cell, 8 runs (cell with vacuum): from 13 s (28 atoms, 8 k-points, 6 steps) to 80 s (56 atoms, 6 k-points, 9 steps) on 16 vCPUs, summing to 6.5 min.", "r²SCAN+rVV10 single point, 11 runs (cell with vacuum): from 14 s (56 atoms, 4 k-points) to 55 s (84 atoms, 12 k-points) on 16 vCPUs, summing to 6.3 min.", "r²SCAN+rVV10 single point, 4 runs: from 7 s (14 atoms, 75 k-points) to 14 s (28 atoms, 6 k-points, cell with vacuum) on 4 vCPUs (AMD EPYC), summing to 40 s.", "r²SCAN+rVV10 single point with band energies, 4 runs (cell with vacuum): from 51 s (42 atoms, 15 k-points, bands at 21 k-points) to 1.8 min (84 atoms, 12 k-points, bands at 14 k-points) on 16 vCPUs (Intel Xeon), summing to 6.0 min.", "r²SCAN+rVV10 single point with band energies, 2 runs (14 atoms, bands at 1 k-point): 6 s (40 k-points) and 7 s (48 k-points) on 4 vCPUs (AMD EPYC).", "HSE06 single point with band energies (14 atoms, 48 k-points, bands at 1 k-point): 67 s on 16 vCPUs (AMD EPYC).", "HSE06 single point, 4 runs (cell with vacuum): from 2.6 min (28 atoms, 6 k-points) to 2.1 h (56 atoms, 4 k-points) on 16 vCPUs, summing to 4.8 h.", "Together these used 86 vCPU-hours.", "These runs were for 4 cuts of its faces together."]}}